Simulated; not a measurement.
{"formula": "W2Ir3B5", "space_group": "Imm2", "property": "relaxed structure and formation energy", "method": {"name": "r²SCAN", "program": "our DFT code", "known_error": "On alloys and other crystals with few anions or none in our tests, it missed measured formation enthalpies by 0.05 eV per atom and volumes by 1.5% on average. Its competing phases and elements may have used one too. Put on one zero, their energies agreed within 0.13 meV per atom in nine of ten, but about one magnetic run in fifty ended in another state."}, "notes": ["A learned potential took the relaxation's first steps, and DFT finished it. No distortion of lower symmetry was looked for, except any that an order of spins or orbitals brings, so the crystal may be unstable against one.", "The values with spin–orbit coupling rest on a further run, with no atom moved. All the others leave it out. In our tests on six compounds, our DFT code and VASP differed by 0.01 eV per atom on average in the coupling's effect on the formation energy.", "The hull is built from a list of measured and predicted phases of these elements, in the same method. Most of those were relaxed by a learned potential and then loosely by DFT, which in a few left the potential's cell as it was.", "In our tests the cohesive energies of 22 transition metals missed by 0.4 eV per atom on average, and a compound carries its elements' errors in proportion.", "The states at the Fermi level are averaged over about 0.1 eV.", "A label such as Ir1 counts that element's sites, in the structure's order.", "The formation energy is relative to bcc W, fcc Ir and α-rhombohedral B.", "Our list of phases has no other structure of this formula, so none was compared.", "The relaxed crystal is itself among the listed phases, one from the Materials Project."], "values": {"formation_energy_eV_per_atom": -0.378, "energy_above_hull_meV_per_atom": 0, "cohesive_energy_eV_per_atom": 7.2, "band_gap_eV": 0.0, "states_at_fermi_level_per_eV_per_atom": 0.27, "unenhanced_sommerfeld_coefficient_mJ_per_K2_per_mol_of_atoms": 0.63, "density_g_per_cm3": 15.59, "volume_Å3_per_atom": 10.63, "magnetic_order": "none", "formation_energy_with_spin_orbit_eV_per_atom": -0.362, "band_gap_with_spin_orbit_eV": 0.0, "states_at_fermi_level_with_spin_orbit_per_eV_per_atom": 0.28, "dimensions_of_bonding": 3, "is_polar": true, "nearest_neighbours_Å": {"B–B": 1.77, "Ir–B": 2.16, "W–B": 2.21}, "neighbours": {"W": "6 B at 2.21 to 2.30 Å, 6 Ir (2 at 2.78 and 4 at 2.90 Å) and 2 W at 2.88 Å [1 more B at 2.88 Å]", "Ir1": "2 B at 2.16 Å (84° apart), 6 Ir (2 at 2.77, 2 at 2.79 and 2 at 2.88 Å) and 4 W at 2.78 Å", "Ir2": "4 B (1 at 2.19 and 3 at 2.20 Å), 5 Ir at 2.77 to 2.97 Å and 4 W at 2.90 Å", "B1": "6 Ir (2 at 2.16 and 4 at 2.20 Å)", "B2": "3 B (2 at 1.77 and 1 at 1.88 Å), 1 Ir at 2.19 Å and 3 W (1 at 2.22 and 2 at 2.29 Å)", "B3": "3 B (2 at 1.77 and 1 at 1.88 Å), 1 Ir at 2.20 Å and 3 W (1 at 2.21 and 2 at 2.30 Å)"}, "lowest_mixture_of_other_formulas": [{"formula": "W2IrB6", "space_group": "Cmcm", "share_of_atoms": 0.654, "formation_energy_eV_per_atom": -0.341, "structure_is_from": "our own calculations"}, {"formula": "WIr3", "space_group": "P6_3/mmc", "share_of_atoms": 0.218, "formation_energy_eV_per_atom": -0.367, "structure_is_from": "the Materials Project"}, {"formula": "IrB", "space_group": "Cmcm", "share_of_atoms": 0.127, "formation_energy_eV_per_atom": -0.26, "structure_is_by_analogy": true}], "energy_above_that_mixture_meV_per_atom": -42}, "structure": {"cell": {"a": 2.881, "b": 15.703, "c": 4.701}, "sites": [["W", "4d", 0, 0.3485, 0], ["Ir", "2a", 0, 0, 0.4978], ["Ir", "4d", 0, 0.0947, 0], ["B", "2b", 0, 0.5, 0.6553], ["B", "4d", 0, 0.2208, 0.8002], ["B", "4d", 0, 0.2215, 0.2001]], "relaxed_in": "r²SCAN", "before_relaxation": {"source": "a calculated one from the Materials Project", "space_group": "Imm2", "cell": {"a": 2.884, "b": 15.729, "c": 4.709}, "sites": [["W", "4d", 0, 0.3484, 0], ["Ir", "2a", 0, 0, 0.498], ["Ir", "4d", 0, 0.0948, 0], ["B", "2b", 0, 0.5, 0.655], ["B", "4d", 0, 0.2209, 0.7998], ["B", "4d", 0, 0.2215, 0.2003]]}}, "notes_on_the_results": {"notes": ["No lower state came from starting with parallel spins.", "Its electrons could fill whole bands, but these overlap the next by at least 1.60 eV."]}, "run_times": {"relaxation_and_ground_state": ["Our DFT code, r²SCAN single point, 5 runs (10 atoms): from 16 s (96 k-points, spin-polarised) to 29 s (972 k-points) on 4 vCPUs (AMD EPYC), summing to 1.7 min.", "Our DFT code, r²SCAN relaxation, 2 runs (10 atoms): 13 s (400 k-points, 6 steps) and 16 s (972 k-points, 4 steps) on 16 vCPUs (AMD EPYC).", "Our DFT code, r²SCAN single point with band energies (10 atoms, 405 k-points, bands at 363 k-points): 15 s on 16 vCPUs (AMD EPYC).", "Our DFT code, r²SCAN single point with density of states (10 atoms, 200 k-points, 1,600-point k-mesh for the density of states): 17 s on 16 vCPUs (AMD EPYC).", "Our DFT code, r²SCAN+SOC single point with density of states (10 atoms, 200 k-points, 1,600-point k-mesh for the density of states): 42 s on 16 vCPUs (AMD EPYC).", "Together these used 34 vCPU-minutes."]}}